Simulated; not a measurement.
{"series": "Light impurities in ε-TaN, between the sites", "what_changes": "the guest", "about": "These values are gathered from the members' own records, and the series may have further members that aren't given here. A pair of members is compared in the methods that have both. The methods disagree on it if two put it in opposite orders, each by more than any stated margin, and it's otherwise too close to tell if one is within that margin. Signs are counted likewise. A percentage is null where the mean size is within the margin. Agreement between methods doesn't show that they're right.", "quantities": [{"quantity": "the static solution energy from the guest's element, in eV", "methods_and_checks": ["Calculated in VASP, in an ideal crystal, at r²SCAN's structures, which began from learned potentials' searches. The other methods are single points. We found no sound measurement for this sort of guest and host, so these values are unchecked."], "members": [{"member": "H", "note": "The guest's element is taken as H₂ gas. Its own record lists a doubt.", "r²SCAN": 0.88, "r²SCAN+rVV10": 0.84, "PBEsol": 0.78, "RPBE": 1.04}, {"member": "He", "note": "The guest's element is taken as He gas. Its own record lists a doubt.", "r²SCAN": 4.95, "r²SCAN+rVV10": 4.94, "PBEsol": 4.76, "RPBE": 5.04}, {"member": "B", "note": "The guest's element is taken as α-rhombohedral B. In its lowest form the guest has taken a host atom's site, and pushed that atom out. Its own record lists a doubt.", "r²SCAN": 3.38, "r²SCAN+rVV10": 3.41, "PBEsol": 3.31, "RPBE": 3.09}, {"member": "C", "note": "The guest's element is taken as diamond, which is not its standard state. In its lowest form the guest has taken a host atom's site, and pushed that atom out. In the lowest interstitial at least one of the host's atoms has left its own site, which may take a high barrier. The values assume that such an atom stays near, though it may go off altogether and leave the guest with a vacancy. By the quicker settings, the guest in the undisturbed crystal lies about 2.0 eV higher, and would have a higher solution energy, a stronger binding to vacancies and perhaps a lower barrier, by up to that much. Its own record lists a doubt.", "r²SCAN": 1.97, "r²SCAN+rVV10": 1.99, "PBEsol": 2.06, "RPBE": 1.84}, {"member": "O", "note": "The guest's element is taken as O₂ gas. Its own record lists a doubt.", "r²SCAN": -2.36, "r²SCAN+rVV10": -2.49, "PBEsol": -2.2, "RPBE": -1.66}, {"member": "F", "note": "The guest's element is taken as F₂ gas. Its own record lists a doubt.", "r²SCAN": -1.15, "r²SCAN+rVV10": -1.26, "PBEsol": -0.78, "RPBE": -0.36}, {"member": "P", "note": "The guest's element is taken as P₂ gas, which is not its standard state. In its lowest form the guest has taken a host atom's site, and pushed that atom out. Its own record lists a doubt.", "r²SCAN": 3.85, "r²SCAN+rVV10": 3.71, "PBEsol": 3.55, "RPBE": 3.84}, {"member": "S", "note": "The guest's element is taken as S₂ gas, which is not its standard state. In its lowest form the guest has taken a host atom's site, and pushed that atom out. Its own record lists a doubt.", "r²SCAN": 3.85, "r²SCAN+rVV10": 3.69, "PBEsol": 3.52, "RPBE": 3.94}, {"member": "Cl", "note": "The guest's element is taken as Cl₂ gas. In its lowest form the guest has taken a host atom's site, and pushed that atom out. Its own record lists a doubt.", "r²SCAN": 6.63, "r²SCAN+rVV10": 6.48, "PBEsol": 6.38, "RPBE": 6.81}, {"member": "Ar", "note": "The guest's element is taken as Ar gas. Its own record lists a doubt.", "r²SCAN": 13.31, "r²SCAN+rVV10": 13.13, "PBEsol": 12.67, "RPBE": 13.31}, {"member": "Br", "note": "The guest's element is taken as Br₂ gas, which is not its standard state. In its lowest form the guest has taken a host atom's site, and pushed that atom out. Its own record lists a doubt.", "r²SCAN": 9.09, "r²SCAN+rVV10": 8.93, "PBEsol": 8.64, "RPBE": 9.05}, {"member": "I", "note": "The guest's element is taken as I₂ gas, which is not its standard state. In its lowest form the guest has taken a host atom's site, and pushed that atom out. Its own record lists a doubt.", "r²SCAN": 12.83, "r²SCAN+rVV10": 12.65, "PBEsol": 11.95, "RPBE": 12.31}], "agreement": {"margin": 0.03, "all methods": {"on_each_member's_sign": {"agree": 12, "disagree": 0}, "on_each_pair's_order": {"agree": 65, "disagree": 0, "too_close_to_tell": 1}}, "r²SCAN+rVV10 against r²SCAN": {"on_each_member's_sign": {"agree": 12, "disagree": 0}, "on_each_pair's_order": {"agree": 65, "disagree": 0, "too_close_to_tell": 1}, "mean_difference": -0.101, "mean_absolute_difference_as_percent_of_the_mean_size": 2.0, "mean_absolute_difference_in_changes_between_members_as_percent_of_their_mean_size": 1.5}, "PBEsol against r²SCAN": {"on_each_member's_sign": {"agree": 12, "disagree": 0}, "on_each_pair's_order": {"agree": 65, "disagree": 0, "too_close_to_tell": 1}, "mean_difference": -0.216, "mean_absolute_difference_as_percent_of_the_mean_size": 6.0, "mean_absolute_difference_in_changes_between_members_as_percent_of_their_mean_size": 7.0}, "RPBE against r²SCAN": {"on_each_member's_sign": {"agree": 12, "disagree": 0}, "on_each_pair's_order": {"agree": 65, "disagree": 0, "too_close_to_tell": 1}, "mean_difference": 0.085, "mean_absolute_difference_as_percent_of_the_mean_size": 4.7, "mean_absolute_difference_in_changes_between_members_as_percent_of_their_mean_size": 7.0}}}, {"quantity": "the static migration barrier in the easiest direction, in eV", "methods_and_checks": [{"for": ["H"], "about": "Calculated in VASP, in an ideal crystal, at r²SCAN's structures, which began from learned potentials' searches. The other methods are single points. A check against measurements of hydrogen in compounds had too few cases for a verdict."}, {"for": ["He", "F", "P", "S", "Cl", "Ar", "Br", "I"], "about": "Calculated in VASP, in an ideal crystal, at r²SCAN's structures, which began from learned potentials' searches. The other methods are single points. We found no sound measurement for this sort of guest and host, so these values are unchecked."}, {"for": ["B", "C", "O"], "about": "Calculated in VASP, in an ideal crystal, at r²SCAN's structures, which began from learned potentials' searches. The other methods are single points. A check against measurements of B, C, N or O in compounds had too few cases for a verdict."}], "members": [{"member": "H", "note": "Its own record lists a doubt.", "r²SCAN": 2.41, "r²SCAN+rVV10": 2.42, "PBEsol": 2.21, "RPBE": 2.21}, {"member": "He", "note": "With vacancies in equilibrium, r²SCAN has at most about 10^-6 of the guests as interstitials at 400 °C. Its own record lists a doubt.", "r²SCAN": 0.15, "r²SCAN+rVV10": 0.15, "PBEsol": 0.14, "RPBE": 0.12}, {"member": "B", "note": "In its lowest form the guest has taken a host atom's site, and pushed that atom out. With vacancies in equilibrium, r²SCAN has at most about 10^-7 of the guests as interstitials at 400 °C. Its own record lists a doubt.", "r²SCAN": 3.22, "r²SCAN+rVV10": 3.24, "PBEsol": 2.98, "RPBE": 3.08}, {"member": "C", "note": "In its lowest form the guest has taken a host atom's site, and pushed that atom out. In the lowest interstitial at least one of the host's atoms has left its own site, which may take a high barrier. The values assume that such an atom stays near, though it may go off altogether and leave the guest with a vacancy. By the quicker settings, the guest in the undisturbed crystal lies about 2.0 eV higher, and would have a higher solution energy, a stronger binding to vacancies and perhaps a lower barrier, by up to that much. With vacancies in equilibrium, r²SCAN has at most about 10^-5 of the guests as interstitials at 400 °C. Its own record lists a doubt.", "r²SCAN": 4.81, "r²SCAN+rVV10": 4.85, "PBEsol": 4.54, "RPBE": 4.38}, {"member": "O", "note": "Its own record lists a doubt.", "r²SCAN": 4.99, "r²SCAN+rVV10": 5.05, "PBEsol": 4.78, "RPBE": 4.45}, {"member": "F", "note": "Its own record lists a doubt.", "r²SCAN": 4.56, "r²SCAN+rVV10": 4.63, "PBEsol": 4.41, "RPBE": 4.07}, {"member": "P", "note": "In its lowest form the guest has taken a host atom's site, and pushed that atom out. With vacancies in equilibrium, r²SCAN has at most about 10^-3 of the guests as interstitials at 400 °C. Its own record lists a doubt.", "r²SCAN": 4.75, "r²SCAN+rVV10": 4.82, "PBEsol": 4.66, "RPBE": 4.38}, {"member": "S", "note": "In its lowest form the guest has taken a host atom's site, and pushed that atom out. With vacancies in equilibrium, r²SCAN has at most about 10^-1 of the guests as interstitials at 400 °C. Its own record lists a doubt.", "r²SCAN": 4.68, "r²SCAN+rVV10": 4.7, "PBEsol": 4.33, "RPBE": 4.23}, {"member": "Cl", "note": "In its lowest form the guest has taken a host atom's site, and pushed that atom out. With vacancies in equilibrium, r²SCAN has at most about 10^-4 of the guests as interstitials at 400 °C. Its own record lists a doubt.", "r²SCAN": 4.21, "r²SCAN+rVV10": 4.25, "PBEsol": 3.86, "RPBE": 3.71}, {"member": "Ar", "note": "With vacancies in equilibrium, r²SCAN has at most about 10^-31 of the guests as interstitials at 400 °C. Its own record lists a doubt.", "r²SCAN": 3.33, "r²SCAN+rVV10": 3.4, "PBEsol": 3.17, "RPBE": 2.88}, {"member": "Br", "note": "In its lowest form the guest has taken a host atom's site, and pushed that atom out. With vacancies in equilibrium, r²SCAN has at most about 10^-13 of the guests as interstitials at 400 °C. Its own record lists a doubt.", "r²SCAN": 3.71, "r²SCAN+rVV10": 3.76, "PBEsol": 3.61, "RPBE": 3.33}, {"member": "I", "note": "In its lowest form the guest has taken a host atom's site, and pushed that atom out. With vacancies in equilibrium, r²SCAN has at most about 10^-34 of the guests as interstitials at 400 °C. Its own record lists a doubt.", "r²SCAN": 3.96, "r²SCAN+rVV10": 3.95, "PBEsol": 3.71, "RPBE": 3.69}], "agreement": {"margin": 0.03, "all methods": {"on_each_member's_sign": {"agree": 12, "disagree": 0}, "on_each_pair's_order": {"agree": 62, "disagree": 3, "too_close_to_tell": 1}}, "r²SCAN+rVV10 against r²SCAN": {"on_each_member's_sign": {"agree": 12, "disagree": 0}, "on_each_pair's_order": {"agree": 65, "disagree": 0, "too_close_to_tell": 1}, "mean_difference": 0.0367, "mean_absolute_difference_as_percent_of_the_mean_size": 1.0, "mean_absolute_difference_in_changes_between_members_as_percent_of_their_mean_size": 2.3}, "PBEsol against r²SCAN": {"on_each_member's_sign": {"agree": 12, "disagree": 0}, "on_each_pair's_order": {"agree": 64, "disagree": 2}, "mean_difference": -0.198, "mean_absolute_difference_as_percent_of_the_mean_size": 5.3, "mean_absolute_difference_in_changes_between_members_as_percent_of_their_mean_size": 8.4}, "RPBE against r²SCAN": {"on_each_member's_sign": {"agree": 12, "disagree": 0}, "on_each_pair's_order": {"agree": 63, "disagree": 1, "too_close_to_tell": 2}, "mean_difference": -0.354, "mean_absolute_difference_as_percent_of_the_mean_size": 9.5, "mean_absolute_difference_in_changes_between_members_as_percent_of_their_mean_size": 12.7}}}, {"quantity": "log₁₀ of a lone interstitial's diffusivity in m²/s, in the fastest direction at 400 °C, by transition-state theory with the guest's own vibrations", "methods_and_checks": [{"for": ["H"], "about": "Calculated in VASP, in an ideal crystal, at r²SCAN's structures, which began from learned potentials' searches. The other methods are single points. A check against measurements of hydrogen in compounds had too few cases for a verdict."}, {"for": ["He", "F", "P", "S", "Cl", "Ar", "Br", "I"], "about": "Calculated in VASP, in an ideal crystal, at r²SCAN's structures, which began from learned potentials' searches. The other methods are single points. We found no sound measurement for this sort of guest and host, so these values are unchecked."}, {"for": ["B", "C", "O"], "about": "Calculated in VASP, in an ideal crystal, at r²SCAN's structures, which began from learned potentials' searches. The other methods are single points. A check against measurements of B, C, N or O in compounds had too few cases for a verdict."}], "members": [{"member": "H", "note": "Its own record lists a doubt.", "r²SCAN": -23.8, "r²SCAN+rVV10": -23.9, "PBEsol": -22.3, "RPBE": -22.3}, {"member": "He", "note": "With vacancies in equilibrium, r²SCAN has at most about 10^-6 of the guests as interstitials at 400 °C. Its own record lists a doubt.", "r²SCAN": -8.1, "r²SCAN+rVV10": -8.1, "PBEsol": -7.5, "RPBE": -7.8}, {"member": "B", "note": "In its lowest form the guest has taken a host atom's site, and pushed that atom out. With vacancies in equilibrium, r²SCAN has at most about 10^-7 of the guests as interstitials at 400 °C. Its own record lists a doubt.", "r²SCAN": -30.3, "r²SCAN+rVV10": -30.4, "PBEsol": -28.8, "RPBE": -29.2}, {"member": "C", "note": "In its lowest form the guest has taken a host atom's site, and pushed that atom out. In the lowest interstitial at least one of the host's atoms has left its own site, which may take a high barrier. The values assume that such an atom stays near, though it may go off altogether and leave the guest with a vacancy. By the quicker settings, the guest in the undisturbed crystal lies about 2.0 eV higher, and would have a higher solution energy, a stronger binding to vacancies and perhaps a lower barrier, by up to that much. With vacancies in equilibrium, r²SCAN has at most about 10^-5 of the guests as interstitials at 400 °C. Its own record lists a doubt.", "r²SCAN": -43.3, "r²SCAN+rVV10": -43.6, "PBEsol": -41.3, "RPBE": -40.1}, {"member": "O", "note": "Its own record lists a doubt.", "r²SCAN": -42.3, "r²SCAN+rVV10": -42.7, "PBEsol": -40.6, "RPBE": -38.2}, {"member": "F", "note": "Its own record lists a doubt.", "r²SCAN": -39.5, "r²SCAN+rVV10": -40.0, "PBEsol": -38.6, "RPBE": -36.0}, {"member": "P", "note": "In its lowest form the guest has taken a host atom's site, and pushed that atom out. With vacancies in equilibrium, r²SCAN has at most about 10^-3 of the guests as interstitials at 400 °C. Its own record lists a doubt.", "r²SCAN": -42.9, "r²SCAN+rVV10": -43.4, "PBEsol": -42.2, "RPBE": -39.9}, {"member": "S", "note": "In its lowest form the guest has taken a host atom's site, and pushed that atom out. With vacancies in equilibrium, r²SCAN has at most about 10^-1 of the guests as interstitials at 400 °C. Its own record lists a doubt.", "r²SCAN": -42.3, "r²SCAN+rVV10": -42.4, "PBEsol": -39.6, "RPBE": -38.9}, {"member": "Cl", "note": "In its lowest form the guest has taken a host atom's site, and pushed that atom out. With vacancies in equilibrium, r²SCAN has at most about 10^-4 of the guests as interstitials at 400 °C. Its own record lists a doubt.", "r²SCAN": -37.7, "r²SCAN+rVV10": -38.0, "PBEsol": -35.2, "RPBE": -33.8}, {"member": "Ar", "note": "With vacancies in equilibrium, r²SCAN has at most about 10^-31 of the guests as interstitials at 400 °C. Its own record lists a doubt.", "r²SCAN": -30.4, "r²SCAN+rVV10": -30.9, "PBEsol": -29.2, "RPBE": -27.0}, {"member": "Br", "note": "In its lowest form the guest has taken a host atom's site, and pushed that atom out. With vacancies in equilibrium, r²SCAN has at most about 10^-13 of the guests as interstitials at 400 °C. Its own record lists a doubt.", "r²SCAN": -33.9, "r²SCAN+rVV10": -34.3, "PBEsol": -33.1, "RPBE": -31.0}, {"member": "I", "note": "In its lowest form the guest has taken a host atom's site, and pushed that atom out. With vacancies in equilibrium, r²SCAN has at most about 10^-34 of the guests as interstitials at 400 °C. Its own record lists a doubt.", "r²SCAN": -36.6, "r²SCAN+rVV10": -36.6, "PBEsol": -34.9, "RPBE": -34.5}], "agreement": {"margin": 0.3, "all methods": {"on_each_member's_sign": {"agree": 12, "disagree": 0}, "on_each_pair's_order": {"agree": 62, "disagree": 4}}, "r²SCAN+rVV10 against r²SCAN": {"on_each_member's_sign": {"agree": 12, "disagree": 0}, "on_each_pair's_order": {"agree": 63, "disagree": 0, "too_close_to_tell": 3}, "mean_difference": -0.267, "mean_absolute_difference_as_percent_of_the_mean_size": 0.8, "mean_absolute_difference_in_changes_between_members_as_percent_of_their_mean_size": 2.1}, "PBEsol against r²SCAN": {"on_each_member's_sign": {"agree": 12, "disagree": 0}, "on_each_pair's_order": {"agree": 62, "disagree": 1, "too_close_to_tell": 3}, "mean_difference": 1.48, "mean_absolute_difference_as_percent_of_the_mean_size": 4.3, "mean_absolute_difference_in_changes_between_members_as_percent_of_their_mean_size": 7.4}, "RPBE against r²SCAN": {"on_each_member's_sign": {"agree": 12, "disagree": 0}, "on_each_pair's_order": {"agree": 62, "disagree": 1, "too_close_to_tell": 3}, "mean_difference": 2.7, "mean_absolute_difference_as_percent_of_the_mean_size": 7.9, "mean_absolute_difference_in_changes_between_members_as_percent_of_their_mean_size": 12.4}}}]}